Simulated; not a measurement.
{"kind": "a ferroelectric domain wall's energy and its barrier to moving", "material": "Hf₀.₇₅Zr₀.₂₅O₂ (ordered, with one Zr in each 12-atom cell)", "phase": "the polar orthorhombic phase (Pca2₁), with its long axis a, its polar and spacer layers of oxygen stacked along b, and its polar axis c. Its non-polar parent is taken as the cubic fluorite", "condition": "on its own relaxed lattice", "wall": "head-to-tail 90° wall on (011), a twin that exchanges b and c, by the operation (−a,c,b)", "domains": "B is A under the operation (−a,c,b) about a cation's site of the cubic fluorite. The tetragonal pattern is the oxygen columns' alternating shift along a.", "route": "As the wall moves, each oxygen stays within its own tetrahedron of cations.", "method": "Plane-wave PAW DFT at 0 K, with no applied field and no zero-point energy, in our DFT code, whose builds are named with the runs below. The main method is r²SCAN+rVV10, on whose forces the structures were relaxed. The periodic cell has 180 sites and two walls, and is 53 Å long. Its first two vectors are the single domain's, and its third was free. The two domains were joined at a plane and relaxed, from 1 start. The learned potential PET-MAD then relaxed 15 shaken or shifted copies of one wall, and found no other low form that passed our tests. The step is a climbing elastic band of 9 images, on which one wall moves by 3.56 Å to its next like place, everywhere at once. PET-MAD relaxed 6 starting paths, and DFT 2 of them, with steps that the potential proposed. For those starts and steps, a rough term for long-range electric fields was added to the potential. All that was done again in r²SCAN and PBEsol, each from its own relaxed crystal. The values in LDA and HSE06 are single points on the main method's structures, stretched to each one's own lattice, which tend to agree better than separate relaxations would. Our DFT code's energies are on a 3×4×1 k-mesh through Γ, where the relaxations had it shifted, at a cutoff of 540 eV (510 in HSE06). Its search for lower electronic states was on for each of those points, which were closed shells, without spin. A real wall moves far more easily, by small nuclei and with the help of heat.", "numerical_checks": "In a few early wurtzites and PbTiO₃, VASP's wall energies and barriers on the same structures lay within 3% of these. In 19 walls a search three times as wide changed no energy by over 0.1%, and lowered no barrier by over 3.4 mJ/m² (7%). In short cells of 17 wurtzites and PbTiO₃ the RPA's wall energies lay 3 to 14% over r²SCAN's, and its barriers within 9%. In AgI, CuI and CuBr its energies were 25 to 290% higher, and its barriers up to 41%. In nine fluorites its energies lay within 3%, but for the Pbca wall's, which were about 10 mJ/m² (35 to 71%) lower, and its barriers were up to 54% higher. In longer cells GaN's values moved by under 1%, and the energy and barrier of PbTiO₃'s 90° wall by 1.5 and 11%.", "series": ["Domain walls in Hf₀.₇₅Zr₀.₂₅O₂ (ordered, with one Zr in each 12-atom cell), on its own relaxed lattice, changing the wall", "The head-to-tail 90° wall on (011), a twin that exchanges b and c, by the operation (−a,c,b), moving so that each oxygen stays within its own tetrahedron of cations, in crystals of the fluorite family on their own lattices, changing the crystal"], "lab_check": "No measured wall energy, barrier or binding energy was found for HfO₂ or ZrO₂, so these values are unchecked. Of the first twelve 180° walls calculated in Hf₀.₅Zr₀.₅O₂, the main method's lowest is the one that is locally Pbca, which is the one that has been imaged (PMC8814215). That is a weak test, since earlier calculations agree. A preprint's line scans find more La at two of HfO₂'s walls than in the domains (arXiv:2603.15041), and our mark, set beforehand, was that La paired with a vacancy binds by over 0.05 eV at more than half of the walls. It does so at four of the six that were calculated, one of them by only 0.07 eV, and the other two give no binding, since the vacancy hops. That too is weak, as it tests only a sign, and our rule for telling a hop was settled after those runs.", "wall_energy_mJ_per_m2": {"r²SCAN+rVV10": 631.2, "r²SCAN": 609.9, "PBEsol": 580.0, "LDA": 609.1, "HSE06": 590.4}, "energy_of_the_higher_form_that_the_plain_join_relaxed_to_mJ_per_m2": {"r²SCAN+rVV10": 641.7, "LDA": 615.0, "HSE06": 600.5}, "barrier_to_one_step_mJ_per_m2": {"r²SCAN+rVV10": 95.3, "r²SCAN": 92.8, "PBEsol": 90.2, "LDA": 90.1, "HSE06": 88.3}, "agreement": "The methods agree on the sign of the wall's energy, and span 8% of the largest value. The methods agree on the sign of the barrier, and span 7% of the largest value.", "frame": "The wall lies in the xy plane, with the domain A above it and B below, and a step moves it upwards, so that B grows. From the non-polar parent, A's cations are shifted against its anions towards +x, and B's towards −x, and at a 90° wall both towards +z as well. A row is a line of atoms along x.", "in_r²SCAN+rVV10": {"single_domain": {"lattice_Å": {"a": 5.241, "b": 5.028, "c": 5.053}, "change_of_polarisation_as_the_wall_passes_by_Berry_phases_µC_per_cm2": 76.6}, "expansion_across_the_wall_pm": 6, "offset_of_A's_cation_lattice_from_B's_along_x_and_y_pm": [34, -9], "rows_across_the_wall": {"columns": "element, height above the wall (Å), shift along x (Å) from the middle of its four cations in the cubic parent", "rows": ["O -7.3 0.006", "O -7.3 0.408", "O -5.5 0.010", "O -5.5 0.423", "O -3.7 -0.003", "O -3.7 0.431", "O -1.9 -0.037", "O -1.9 0.333", "O -0.1 -0.267", "O -0.1 0.083", "O 1.6 -0.331", "O 1.6 -0.007", "O 3.4 -0.342", "O 3.4 -0.014", "O 5.2 -0.382", "O 5.2 -0.006", "O 7.0 -0.397", "O 7.0 -0.006", "O 8.8 -0.408", "O 8.8 -0.007"]}, "bonds_and_charges": {"about": "An ion's neighbours are the counter-ions within 1.27 times the mean of its three shortest bonds.", "in_a_domain": {"Zr": {"ions_by_number_of_neighbours": {"7": 1}, "shortest_mean_longest_bond_Å": [2.033, 2.158, 2.251], "least_and_most_Bader_charge": [2.69, 2.69]}, "Hf": {"ions_by_number_of_neighbours": {"7": 3}, "shortest_mean_longest_bond_Å": [2.027, 2.143, 2.232], "least_and_most_Bader_charge": [2.73, 2.73]}, "O": {"least_and_most_Bader_charge": [-1.37, -1.35]}}, "within_2.9_Å_of_the_wall": {"Hf": {"ions_by_number_of_neighbours": {"7": 4, "8": 1}, "shortest_mean_longest_bond_Å": [1.999, 2.164, 2.436], "least_and_most_Bader_charge": [2.72, 2.75]}, "O": {"least_and_most_Bader_charge": [-1.41, -1.32]}, "Zr": {"ions_by_number_of_neighbours": {"7": 1}, "shortest_mean_longest_bond_Å": [2.033, 2.156, 2.276], "least_and_most_Bader_charge": [2.7, 2.7]}}, "the_same_at_the_top_of_the_step": {"Zr": {"ions_by_number_of_neighbours": {"7": 1, "8": 1}, "shortest_mean_longest_bond_Å": [1.994, 2.204, 2.437], "least_and_most_Bader_charge": [2.69, 2.7]}, "Hf": {"ions_by_number_of_neighbours": {"7": 5, "8": 1}, "shortest_mean_longest_bond_Å": [1.999, 2.165, 2.675], "least_and_most_Bader_charge": [2.72, 2.75]}, "O": {"least_and_most_Bader_charge": [-1.4, -1.3]}}}, "step": {"wall's_area_in_the_cell_Å2": 37.4, "images'_energies_meV": [0, 24, 130, 202, 132, 44, 69, 222, 168, 50, 0], "share_of_the_step's_dipole_by_formal_charges": [0.0, 0.06, 0.16, 0.3, 0.42, 0.47, 0.58, 0.8, 0.87, 0.94, 1.0], "furthest_move": "O, by 1.36 Å"}}, "in_r²SCAN": {"lattice_Å": {"a": 5.256, "b": 5.04, "c": 5.068}, "change_of_polarisation_as_the_wall_passes_by_Berry_phases_µC_per_cm2": 73.8}, "in_PBEsol": {"lattice_Å": {"a": 5.235, "b": 5.026, "c": 5.049}, "change_of_polarisation_as_the_wall_passes_by_Berry_phases_µC_per_cm2": 77.1}, "band_edges": {"about": "On the k-mesh, with the potentials lined up in the middles of the domains. The twins' steps in the potential leave a field in each domain, which moves the edges too.", "r²SCAN+rVV10": {"gap_of_a_single_domain_eV": 4.696, "gap_of_the_cell_with_walls_eV": 4.312, "shifts_of_its_valence_and_conduction_edges_eV": [0.09, -0.29], "rise_of_an_electron's_potential_energy_from_B_to_A_eV": 0.36}, "HSE06": {"gap_of_a_single_domain_eV": 5.818, "gap_of_the_cell_with_walls_eV": 5.432, "shifts_of_its_valence_and_conduction_edges_eV": [0.1, -0.28], "rise_of_an_electron's_potential_energy_from_B_to_A_eV": 0.39}}, "structure_in_r²SCAN+rVV10": {"about": "The atoms within 5.5 Å of the plane where the domains were joined, in Å.", "cell": [[7.129, 0.0, 0.0], [0.0, 5.241, 0.0], [3.62, -0.223, 53.597]], "atoms": ["Zr 3.161 -0.142 -4.407", "Hf -0.514 0.215 -4.554", "O 1.480 0.733 -5.115", "O 4.739 1.310 -4.578", "O 2.005 3.304 -4.651", "O 5.081 3.912 -4.323", "Hf 1.393 2.870 -2.614", "Hf 4.830 2.468 -2.738", "O 3.094 1.228 -2.641", "O -0.341 1.929 -3.272", "O 3.269 3.878 -2.643", "O 0.224 4.583 -2.887", "Zr -0.163 -0.024 -0.785", "Hf 3.505 -0.202 -0.897", "O 5.125 1.301 -0.973", "O 1.071 1.669 -0.995", "O 5.325 3.939 -1.156", "O 1.571 4.161 -0.890", "Hf 5.265 2.637 0.852", "Hf 1.620 2.477 0.870", "O 6.832 1.097 1.014", "O 2.955 0.776 0.771", "O 7.015 3.699 0.825", "O 3.420 3.307 0.368", "Zr 3.391 0.126 2.754", "Hf 7.036 -0.207 2.642", "O 1.520 1.424 2.764", "O 4.674 1.854 2.594", "O 1.769 4.030 2.504", "O 5.080 4.460 2.087", "Hf 1.721 2.740 4.386", "Hf 5.182 2.417 4.556", "O 3.306 1.174 4.612", "O 6.398 0.676 4.346", "O 3.579 3.775 4.338", "O 6.877 3.303 3.880"]}, "run_times": ["r²SCAN+rVV10 relaxation of the unit cell in our DFT code, with starts or steps proposed by the learned potential PET-MAD, and its Berry phases (12 atoms): 70 s on 8 vCPUs (AMD EPYC).", "r²SCAN+rVV10 relaxations and elastic bands of a clean wall in our DFT code, with starts or steps proposed by the learned potential PET-MAD and a rough term for long-range fields (180 atoms): 16,128 s on 16 vCPUs (AMD EPYC).", "r²SCAN+rVV10 single points in our DFT code, with a search for lower electronic states (180 atoms): 1,609 s on 16 vCPUs (AMD EPYC).", "LDA relaxation of the unit cell in our DFT code, with starts or steps proposed by the learned potential PET-MAD, and its Berry phases (12 atoms): 78 s on 8 vCPUs (AMD EPYC).", "LDA single points in our DFT code, with a search for lower electronic states (180 atoms): 555 s on 16 vCPUs (Intel Xeon).", "HSE06 relaxation of the unit cell in our DFT code, with starts or steps proposed by the learned potential PET-MAD (12 atoms): 181 s on 8 vCPUs (Intel Xeon).", "HSE06 single points in our DFT code, with a search for lower electronic states (180 atoms): 290 s on one H100.", "r²SCAN relaxation of the unit cell in our DFT code, with starts or steps proposed by the learned potential PET-MAD, and its Berry phases (12 atoms): 200 s on 8 vCPUs (AMD EPYC).", "r²SCAN relaxations and elastic bands of a clean wall in our DFT code, with starts or steps proposed by the learned potential PET-MAD and a rough term for long-range fields (180 atoms): 12,398 s on 16 vCPUs (Intel Xeon).", "r²SCAN single points in our DFT code, with a search for lower electronic states (180 atoms): 1,801 s on 16 vCPUs (Intel Xeon).", "PBEsol relaxation of the unit cell in our DFT code, with starts or steps proposed by the learned potential PET-MAD, and its Berry phases (12 atoms): 93 s on 8 vCPUs (AMD EPYC).", "PBEsol relaxations and elastic bands of a clean wall in our DFT code, with starts or steps proposed by the learned potential PET-MAD and a rough term for long-range fields (180 atoms): 25,553 s on 16 vCPUs (Intel Xeon).", "PBEsol single points in our DFT code, with a search for lower electronic states (180 atoms): 2,076 s on 16 vCPUs (Intel Xeon)."]}